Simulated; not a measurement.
{"formula": "TlCdCl2F", "space_group": "P2_1/m", "property": "orbital make-up of the electronic states", "method": {"name": "r²SCAN+rVV10, with Löwdin's projections of the states", "program": "our DFT code", "known_error": "In our tests on 61 crystals, our DFT code and VASP agreed within 0.05 eV on a centre and 1 point on a share nine times in ten, but another choice of orbitals often changes a share by 10 to 60% of itself, and typically moves a centre by 0.1 eV, or by 0.3 for an early metal's d and 0.7 for a metal's p."}, "notes": ["Our DFT code projects the states on free atoms' orbitals, made orthogonal by Löwdin's method, and our own script averages over energy, so counts and shares are approximate.", "A shell's centre is the mean energy of the middle 80% of its filled states, over all its element's atoms, and its marks are the means around their 10% and 90% points. Its count includes its share of the bonds, so a formally empty shell has one too.", "What a shell has below the lowest energy that is counted, as in the 2s bands of N, O and F, is left out, so its count can be short.", "In our tests against measurement (in arXiv:1505.05245 and arXiv:2007.11150), r²SCAN put the d states of Zn and Cd 1.6 to 3.2 eV too high.", "Energies are from the valence-band top, and states are counted down to −12 eV, or −17 for Tl 6s and Cd 4d. A shell may have gaps between its marks, so its centre is a mean and needn't be a level. Weight in a distant band can pull a mark far out, and the centre too.", "The shares of the highest filled and the lowest empty state are means over any states that are degenerate with them. Those within 0.3 eV can differ, since a flatter band nearby can outweigh that state.", "These states are calculated without spin–orbit coupling, which would split Tl 6p.", "The remaining notes are on the crystal's structure and ground state.", "Without spin–orbit coupling, the gap in r²SCAN+rVV10 of a halide of Tl or Pb is typically about 10% too narrow."], "caution": "Some of these results are doubtful; see the notes after them.", "structure": {"cell": {"a": 7.788, "b": 3.897, "c": 8.353, "beta": 107.53}, "sites": [["Tl", "2e", 0.1281, 0.25, 0.3394], ["Cd", "2e", 0.3598, 0.25, 0.8078], ["Cl", "2e", 0.5845, 0.25, 0.3728], ["Cl", "2e", 0.7055, 0.25, -0.0047], ["F", "2e", 0.0815, 0.25, 0.6435]], "relaxed_in": "r²SCAN+rVV10", "starting_structure": "a calculated one from the Alexandria database"}, "values": {"filled_shells": {"Tl 6s": {"electrons_per_atom": 1.9, "centre_eV": -2.19, "lower_mark_eV": -4.3, "upper_mark_eV": -0.1}, "Tl 6p": {"electrons_per_atom": 0.5, "centre_eV": -2.29, "lower_mark_eV": -4.1, "upper_mark_eV": -0.6}, "Cd 4d": {"electrons_per_atom": 10.0, "centre_eV": -6.75, "lower_mark_eV": -7.0, "upper_mark_eV": -5.9}, "Cl 3p": {"electrons_per_atom": 5.6, "centre_eV": -1.85, "lower_mark_eV": -3.8, "upper_mark_eV": -0.6}, "F 2p": {"electrons_per_atom": 5.7, "centre_eV": -2.69, "lower_mark_eV": -4.5, "upper_mark_eV": -1.0}}, "shares_within_0.3_eV_of_the_valence_band_top_percent": {"Tl 6s": 41, "Cl 3p": 34, "F 2p": 20, "Tl 6p": 3, "Cd 4d": 1, "the rest": 1}, "shares_within_0.3_eV_of_the_conduction_band_bottom_percent": {"Tl 6p": 33, "Cl 3p": 12, "F 2p": 4, "Tl 6s": 1, "the rest": 50}, "shares_of_the_highest_filled_state_percent": {"Tl 6s": 45, "Cl 3p": 30, "F 2p": 22, "Tl 6p": 2, "the rest": 1}, "shares_of_the_lowest_empty_state_percent": {"Tl 6p": 34, "Cl 3p": 9, "F 2p": 4, "the rest": 52}}, "ground_state": {"method": "r²SCAN+rVV10", "program": "our DFT code", "energy_above_hull_meV_per_atom": 42, "magnetic_order": "none"}, "notes_on_the_results": {"notes": ["The rest of the states lies in shells that aren't named, such as most elements' outer s, or in no orbital, as between the atoms. At the conduction-band bottom it is so large that the named shells are a poor description. Most metals' empty p shells aren't projected on, so their neighbours' counts and shares take in part of that weight."]}, "run_times": {"this_property": ["Our DFT code, r²SCAN+rVV10 single point with density of states (10 atoms, 112 k-points, 784-point k-mesh for the density of states): 30 s on 16 vCPUs (Intel Xeon)."]}}